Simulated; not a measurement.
{"formula": "ScTa4C5", "space_group": "R-3m", "property": "surface energy and work function", "of": {"face": "(1 0 -1 1)", "terminations": ["C, with Ta at 0.83 Å, C at 1.65 Å, Sc at 1.93 Å and Ta at 2.47 Å beneath it as cut", "C, with Ta at 0.82 Å, C at 1.09 Å, C at 1.65 Å, Ta at 1.92 Å and Ta at 2.47 Å beneath it as cut"]}, "method": {"name": "r²SCAN on a slab", "program": "dft", "known_error": "In our r²SCAN tests, work functions were 0.2 eV too low on average and up to 0.7 (37 faces of 16 crystals), and five elements' mean surface energies within 21% of measurement; compounds' are untested."}, "notes": ["The surface stress is rough: in our test on one face of a metal, it went from 0.8 to 1.9 N/m with the mesh and the thickness.", "The cut isn't flat, but goes round some atoms.", "The cut breaks 31.4 Ta–Ta (3.14 to 3.18 Å), 21.8 Ta–C (2.19 to 2.25 Å), 9.7 Sc–C (2.32 Å), 4.8 Sc–Sc (3.17 Å) and 4.8 Sc–Ta (3.20 Å) bonds per nm², for the two new faces together.", "The slab's two sides differ, so its energy and stress are their means, and any pair of numbers is in the order of the terminations.", "The slab is bare and stoichiometric. A learned potential (PET-OMat) chose its cut and starting positions, from which r²SCAN relaxed it, with its middle held. A reconstruction may have been missed, and no other thickness was tried.", "The values leave out spin–orbit coupling."], "structure": {"cell": {"a": 3.171, "c": 39.051}, "sites": [["Sc", "3a", 0, 0, 0], ["Ta", "6c", 0, 0, 0.1993], ["Ta", "6c", 0, 0, 0.4007], ["C", "3b", 0, 0, 0.5], ["C", "6c", 0, 0, 0.101], ["C", "6c", 0, 0, 0.297]], "relaxed_in": "r²SCAN", "starting_structure": "a calculated one, made by putting other elements into a structure from the Materials Project or the Crystallography Open Database and relaxing it with the learned potential PET-OMat", "slab": {"atoms": 40, "thickness_A": 11.0, "surface_cell": {"a": 3.17, "b": 13.15, "gamma": 96.9}}}, "values": {"mean_surface_energy_J_per_m2": 3.38, "work_function_eV": [4.8, 5.41], "mean_tensile_surface_stress_averaged_over_directions_N_per_m": 0.5, "outer_atoms_move_out_from_slab_middle_A": [{"C": -0.21}, {"C": -0.2}]}, "ground_state": {"method": "r²SCAN", "program": "dft", "energy_above_hull_meV_per_atom": 34, "magnetic_order": "none"}, "notes_on_the_results": {"notes": ["The remaining notes are on the crystal's structure and ground state.", "Another structure of this formula, one from our own calculations in space group I4/m, lies 33 meV per atom below the crystal."]}, "run_times": {"this_property": ["The learned potential PET-OMat, first guess at the structure, which DFT may not use (10 atoms): 6 s on 4 vCPUs (AMD EPYC).", "The learned potential PET-OMat, screening and relaxations of candidate slabs, 3 runs (at most 112 atoms): from 25 s (1 face) to 2.8 min (14 faces) on 16 vCPUs (AMD EPYC), summing to 4.4 min.", "r²SCAN relaxation in a fixed cell (50 atoms, 36 k-points, cell with vacuum, 7 steps): 6 s on one H100 GPU.", "r²SCAN relaxation in a fixed cell, 2 runs (cell with vacuum): 22 s (20 atoms, 84 k-points, 5 steps) and 2.0 min (40 atoms, 36 k-points, 7 steps) on 16 vCPUs (Intel Xeon).", "r²SCAN single point, 5 runs: from 27 s (20 atoms, 180 k-points, cell with vacuum) to 2.5 min (40 atoms, 90 k-points, cell with vacuum) on 16 vCPUs (Intel Xeon), summing to 5.7 min.", "r²SCAN single point (10 atoms, 2,088 k-points): 4 s on one H100 GPU.", "Together these used 3.3 vCPU-hours and 10 s of an H100.", "These runs were for 3 cuts of its faces together."]}}